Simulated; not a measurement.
{"material": "amorphous Ta₉₁Ti₉ oxide", "nominal_atomic_percent": {"O": 71.06, "Ta": 26.34, "Ti": 2.6}, "how_its_cells_were_made": "The learned potential PET-MAD-S 1.6 cooled 6 melts of about 99 atoms (starting temperature 3700 to 4500 K) at 81 to 99 K/ps, with its pressure corrected to DFT's, to 45% of their starting temperature, and then to 300 K in a few ps. VASP, in r²SCAN+rVV10 without spin, then relaxed each glass's atoms and volume at 0 K. Springs kept the hot anions from pairing. So fast a quench leaves more disorder than a real glass has, and the composition may really crystallise or unmix.", "cell": "Number 3 of 6. One cell's values scatter about the glass's.", "atoms_in_the_cell": {"O": 71, "Ta": 26, "Ti": 3}, "structure": {"method": "A learned potential's quench, last relaxed in r²SCAN+rVV10 by our DFT code.", "cubic_cell_side_angstrom": 11.14, "positions_angstrom": {"O": [[10.88, 1.62, 2.52], [10.7, 7.17, 3.58], [9.16, 6.53, 8.85], [10.97, 8.01, 1.29], [9.01, 9.09, 4.48], [9.45, 4.06, 10.16], [6.66, 10.37, 5.1], [2.14, 6.51, 2.34], [7.75, 2.74, 1.52], [5.52, 2.43, 0.02], [5.15, 7.57, 1.53], [4.88, 0.52, 9.36], [10.95, 9.83, 8.85], [0.02, 8.25, 6.49], [8.29, 8.9, 7.09], [7.04, 9.84, 9.74], [9.02, 0.74, 10.6], [3.88, 4.46, 1.16], [11.13, 10.24, 3.36], [7.39, 5.47, 3.79], [1.77, 1.2, 3.8], [4.37, 1.7, 2.07], [5.2, 9.72, 7.11], [0.58, 7.32, 9.71], [4.06, 9.26, 4.13], [2.21, 8.63, 7.84], [4.28, 4.74, 6.26], [6.84, 3.06, 5.49], [1.93, 2.67, 1.77], [0.17, 2.46, 5.16], [0.23, 2.05, 10.07], [3.53, 6.36, 8.45], [6.58, 11.01, 1.03], [1.97, 6.81, 5.1], [9.56, 5.47, 1.59], [5.53, 4.32, 8.73], [0.39, 4.61, 3.02], [2.42, 1.08, 0.04], [0.4, 4.98, 5.85], [3.08, 6.6, 11.01], [6.97, 5.62, 6.6], [6.56, 7.84, 4.38], [0.55, 5.34, 0.15], [6.35, 7.27, 8.23], [4.36, 0.71, 5.06], [4.59, 7.19, 6.02], [8.94, 10.32, 1.86], [9.26, 3.95, 6.73], [4.66, 6.03, 3.43], [10.49, 10.84, 6.14], [7.43, 2.3, 9.15], [2.59, 10.57, 2.31], [3.46, 2.81, 9.74], [8.89, 0.67, 4.42], [1.93, 10.33, 5.62], [1.6, 2.73, 7.68], [2.71, 4.09, 4.22], [1.88, 0.15, 8.27], [10.09, 2.02, 7.87], [1.98, 9.18, 10.65], [6.44, 1.41, 3.62], [9.23, 6.41, 5.9], [9.26, 8.92, 10.73], [8.13, 7.86, 2.19], [0.23, 4.77, 8.41], [5.33, 1.92, 7.25], [6.79, 5.4, 1.49], [9.06, 3.74, 3.9], [7.65, 0.66, 6.78], [0.21, 10.72, 0.55], [4.27, 8.72, 9.75]], "Ta": [[1.86, 1.7, 9.26], [8.59, 10.37, 5.89], [3.51, 5.73, 4.86], [6.53, 6.94, 2.64], [5.36, 8.85, 5.36], [0.01, 3.44, 6.87], [2.59, 7.7, 9.57], [0.08, 9.09, 10.58], [9.39, 2.31, 9.54], [8.12, 7.04, 7.45], [5.57, 2.44, 9.07], [3.62, 2.72, 0.63], [8.2, 10.37, 0.08], [9.71, 8.87, 2.76], [8.07, 4.45, 5.41], [5.37, 9.93, 8.96], [0.94, 9.84, 7.27], [1.31, 0.64, 1.64], [10.69, 0.77, 4.23], [6.27, 1.53, 1.79], [0.33, 6.11, 1.8], [5.1, 5.84, 7.64], [8.25, 4.42, 2.28], [6.2, 1.26, 5.63], [0.03, 6.78, 5.37], [3.0, 10.92, 4.23]], "Ti": [[3.74, 6.29, 1.5], [10.6, 5.55, 9.72], [1.32, 3.2, 3.52]]}}, "density": {"method": "The volume that VASP's r²SCAN+rVV10 gave after the learned potential's quench.", "known_error": "It was 4% from the measured density (root mean square) in 45 oxide glasses and dense films.", "g_per_cm3": 7.19}, "thermal_conductivity": {"method": "Calculated by the harmonic theory of Allen and Feldman, in r²SCAN+rVV10 without spin, by our plane-wave PAW DFT code. That relaxed the cell's atoms again at its volume, to 0.003 eV/Å, and found its force constants by perturbation theory, at 500 eV and Γ. They were interpolated to 4×4×4 wavevectors, with the long-ranged forces of the Born charges. A mode's diffusivity sums its couplings to the others by the heat flux, and we gave that sum's delta function a Gaussian's standard deviation of 1.1 meV, which is four spacings of the lower half of the modes. The modes have Bose–Einstein statistics, and the structure is frozen at every temperature. Anharmonicity, the long free paths of sound waves, any electrons' heat and a film's interfaces are left out.", "known_error": "It usually reads low, and it failed its check on films. For about 55 bulk oxide glasses at room temperature, it gave a median 0.8 of the measured value, and 0.65 to 1.1 for eight in ten. About a quarter of those were measured as diffusivities, which we multiplied by our own heat capacities. For 19 oxide and nitride films the median was 0.8 too, but that range was 0.5 to 1.6, and it predicted the changes between one laboratory's films no better than assuming none. In–Zn and In–Ga–Zn oxides read 0.45 to 0.75, and no oxide of Hf or Zr could be checked. Other temperatures are nearly unchecked, and the cold values can be much lower still, as Si₃N₄'s was at 100 K.", "at_300_k_w_per_m_k": 0.671, "along_x_y_and_z_at_300_k_w_per_m_k": [0.67, 0.67, 0.671], "by_temperature_w_per_m_k": {"100 K": 0.351, "150 K": 0.473, "200 K": 0.56, "250 K": 0.623, "300 K": 0.671, "400 K": 0.733, "500 K": 0.77, "600 K": 0.794}}, "dielectric_response": {"method": "Perturbation theory in r²SCAN+rVV10 by our DFT code, on a shifted 2×2×2 mesh, with the ions' part from the harmonic modes at Γ. One soft mode can dominate that part in a cell.", "known_error": "These weren't themselves checked against measurements. In 356 oxide cells both constants were a median 2% above those of a method in VASP, whose static constant erred by about 25% against measured oxides. That one was 1.6 to 1.8 times too high for five of nine films with much La or Zr, and only 0.4 to 0.6 of the four highest measured constants, those of Nb₂O₅, SrTa₂O₆, LaLuO₃ and a bismuth borate.", "electronic_dielectric_constant": 4.36, "static_dielectric_constant": 21.2, "mean_born_charges_e": {"O": -2.53, "Ta": 6.3, "Ti": 5.29}}, "run_times": ["r²SCAN+rVV10 relaxation, perturbation theory with a field and Allen–Feldman sums in our DFT code (100 atoms): 564 s on 16 vCPUs (AMD EPYC)."]}